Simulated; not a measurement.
{"formula": "Fe5Sn", "space_group": "P-3m1", "property": "plasma frequency and Fermi velocity", "method": {"name": "r²SCAN", "program": "The DFT code and BoltzTraP2 26.3.1", "known_error": "In our tests on 28 metals, its plasma frequencies missed the measured ones by 13% in the median and were mostly too high, most of all in the magnets Fe and FeSn, at 1.7 and 2.6 times the measured."}, "notes": ["BoltzTraP2 interpolated the bands from 306 irreducible k-points. The sums over the Fermi surface are at 300 K, without spin–orbit coupling. The plasma frequency is Drude's, unscreened. All electrons are taken to have one mean free path λ, which isn't calculated. Correlations that make electrons heavier are left out.", "These are the figures of the magnetic order that is given, and can change much with that order.", "The remaining notes are on the crystal's structure and ground state.", "r²SCAN puts the magnetic metals Cr, Fe and Co too low in energy beside many of their compounds, so one that has been made can seem unstable, most of all where that element is among its competing phases. r²SCAN puts grey tin, the reference for Sn, about 0.1 eV per atom too far below white tin, the metal (against the real difference in Mehl et al., arXiv:2010.07168). So a metal's formation energy can be about 0.1 eV too high for each Sn atom, as our fit to measured intermetallics also finds, with a wide scatter. That changes its energy above the hull only where elemental Sn is a competing phase.", "r²SCAN can give a metal moments that are too large, or that the real one lacks, and can choose the wrong order."], "structure": {"cell": {"a": 4.176, "c": 5.222}, "sites": [["Fe", "1a", 0, 0, 0], ["Fe", "2d", "1/3", "2/3", 0.1717], ["Fe", "2d", "1/3", "2/3", 0.7068], ["Sn", "1b", 0, 0, 0.5]], "relaxed_in": "r²SCAN", "starting_structure": "a calculated one from the Alexandria database"}, "values": {"plasma_frequency_eV": 5.39, "rms_fermi_velocity_1e5_m_per_s": 5.08, "resistivity_times_mean_free_path_1e-16_ohm_m2": 11.4, "lowest_plasma_frequency_eV": 4.97, "highest_plasma_frequency_eV": 5.59, "resistivity_times_mean_free_path_along_best_axis_1e-16_ohm_m2": 10.5, "resistivity_times_mean_free_path_along_worst_axis_1e-16_ohm_m2": 14.0, "spin_polarisation_of_current_percent": 83}, "ground_state": {"method": "r²SCAN", "program": "dft", "energy_above_hull_meV_per_atom": 49, "magnetic_order": "ferromagnetic"}, "notes_on_the_results": {"notes": ["The plasma frequency is 5.59 eV in the ab plane and 4.97 along c, with a root mean square of 5.39.", "The resistivity times λ is 10.5 × 10⁻¹⁶ Ω m² in the ab plane and 14.0 along c, with a harmonic mean of 11.4.", "The mean plasma frequency is 5.15 eV for the majority spin and 1.58 eV for the minority spin, which add in squares. In these sums the two spins have 0.18 and 0.38 states per eV and atom, with root-mean-square velocities of 8.50 and 1.82 × 10⁵ m/s. With one relaxation time, the current's spin polarisation is 83%, in favour of the majority spin."]}, "run_times": {"this_property": ["r²SCAN single point with band energies, 3 runs (6 atoms, 1,152 k-points, spin-polarised): from 11 s (bands at 101 k-points) to 13 s (bands at 320 k-points) on 16 vCPUs (AMD EPYC), summing to 36 s.", "BoltzTraP2, band interpolation and Boltzmann transport, 2 runs (6 atoms): 17 s (9 bands, 101 irreducible k-points) and 18 s (10 bands, 306 irreducible k-points) on 4 vCPUs (AMD EPYC).", "Together these used 12 vCPU-minutes."]}}